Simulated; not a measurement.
{"formula": "MnSc2O4", "space_group": "Fd-3m", "property": "orbital make-up of the electronic states", "method": {"name": "r²SCAN+U (U = 1.7 eV on Mn), with Löwdin's projections of the states", "program": "our DFT code", "known_error": "In our tests on eleven compounds of Cr to Ni, VASP's U, which acts on other orbitals than our DFT code's, gave the d states 1 to 9 points more of the valence edge, in one made the lowest empty state another band's, and moved the d states' centre up by up to 0.4 eV and the anion's p down by up to 0.6 in the five where those were compared, while another choice of orbitals often changes a share by 10 to 60% of itself."}, "notes": ["Our DFT code projects the states on free atoms' orbitals, made orthogonal by Löwdin's method, and our own script averages over energy, so counts and shares are approximate.", "A shell's centre is the mean energy of the middle 80% of its filled states, over all its element's atoms, and its marks are the means around their 10% and 90% points. Its count includes its share of the bonds, so a formally empty shell has one too.", "What a shell has below the lowest energy that is counted, as in the 2s bands of N, O and F, is left out, so its count can be short.", "Energies are from the valence-band top, and states are counted down to −12 eV. A shell may have gaps between its marks, so its centre is a mean and needn't be a level. Weight in a distant band can pull a mark far out, and the centre too.", "The U lowers the filled states of the shell that it acts on and raises the empty ones, so these figures depend on its size.", "The shares of the highest filled and the lowest empty state are means over any states that are degenerate with them. Those within 0.3 eV can differ, since a flatter band nearby can outweigh that state.", "The rest of the states lies in shells that aren't named, such as most elements' outer s, or in no orbital, as between the atoms. Most metals' empty p shells aren't projected on, so their neighbours' counts and shares take in part of that weight.", "The d shell of Sc is wide enough to take in part of the neighbours' states, so its weight in the filled states can be too high.", "The remaining notes are on the crystal's structure and ground state.", "In our tests on oxides of divalent Mn or Ni, the gap in r²SCAN with a U was mostly too narrow, by up to 1.8 eV.", "r²SCAN+U can choose the wrong magnetic order, or give one to a crystal that really has none."], "values": {"filled_shells": {"Mn 3d": {"electrons_per_atom": 5.2, "centre_eV": -1.9, "lower_mark_eV": -3.9, "upper_mark_eV": -0.2}, "Sc 3d": {"electrons_per_atom": 1.2, "centre_eV": -3.07, "lower_mark_eV": -4.3, "upper_mark_eV": -1.4}, "O 2p": {"electrons_per_atom": 5.1, "centre_eV": -2.67, "lower_mark_eV": -4.1, "upper_mark_eV": -1.0}}, "shares_within_0.3_eV_of_the_valence_band_top_percent": {"Mn 3d": 47, "O 2p": 46, "Sc 3d": 4, "the rest": 3}, "shares_within_0.3_eV_of_the_conduction_band_bottom_percent": {"Sc 3d": 88, "Mn 3d": 6, "O 2p": 5, "the rest": 1}, "shares_of_the_highest_filled_state_percent": {"O 2p": 51, "Mn 3d": 44, "Sc 3d": 2, "the rest": 3}, "shares_of_the_lowest_empty_state_percent": {"Sc 3d": 89, "Mn 3d": 7, "O 2p": 3, "the rest": 1}}, "structure": {"origin_choice": 2, "cell": {"a": 8.842}, "sites": [["Mn", "8a", 0.125, 0.125, 0.125], ["Sc", "16d", 0.5, 0.5, 0.5], ["O", "32e", 0.2614, 0.2614, 0.2614]], "relaxed_in": "r²SCAN+U (U = 1.7 eV on Mn)", "starting_structure": "a calculated one from the Open Quantum Materials Database"}, "ground_state": {"method": "r²SCAN+U", "program": "our DFT code", "energy_above_hull_meV_per_atom": 0, "magnetic_order": "antiferromagnetic"}, "run_times": {"this_property": ["Our DFT code, r²SCAN+U single point with density of states (14 atoms, 5×5×5 k-mesh, 11×11×11 k-mesh for the density of states, spin-polarised): 22 s on 16 vCPUs (AMD EPYC)."]}}